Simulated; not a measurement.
{"formula": "La2CuInS5", "space_group": "Cmc2_1", "property": "orbital make-up of the electronic states", "method": {"name": "r²SCAN, with Löwdin's projections of the states", "program": "our DFT code", "known_error": "In our tests on 61 crystals, our DFT code and VASP agreed within 0.05 eV on a centre and 1 point on a share nine times in ten, but another choice of orbitals often changes a share by 10 to 60% of itself, and typically moves a centre by 0.1 eV, or by 0.3 for an early metal's d and 0.7 for a metal's p."}, "notes": ["Our DFT code projects the states on free atoms' orbitals, made orthogonal by Löwdin's method, and our own script averages over energy, so counts and shares are approximate.", "A shell's centre is the mean energy of the middle 80% of its filled states, over all its element's atoms, and its marks are the means around their 10% and 90% points. Its count includes its share of the bonds, so a formally empty shell has one too.", "Energies are from the valence-band top, and states are counted down to −12 eV, or −17 for La 5d, In 5s, In 5p and S 3p. A shell may have gaps between its marks, so its centre is a mean and needn't be a level. Weight in a distant band can pull a mark far out, and the centre too.", "The shares of the highest filled and the lowest empty state are means over any states that are degenerate with them. Those within 0.3 eV can differ, since a flatter band nearby can outweigh that state.", "The rest of the states lies in shells that aren't named, such as most elements' outer s, or in no orbital, as between the atoms. Most metals' empty p shells aren't projected on, so their neighbours' counts and shares take in part of that weight.", "The d shell of La is wide enough to take in part of the neighbours' states, so its weight in the filled states can be too high.", "The f shell of La is empty in the free atom, so its count is mixed in from other states, and its weight in the filled states depends much on the projection.", "r²SCAN puts the empty f levels of La too low, so their share of the lowest empty states can be too high.", "These states are calculated without spin–orbit coupling, which would split In 5p.", "The remaining notes are on the crystal's structure and ground state.", "r²SCAN puts Cu's and Ag's filled d levels too high, so such a compound's gap is typically 0.6 to 1.1 eV too narrow, and can close."], "caution": "The crystal's structure or ground state is in some doubt; see the notes after the results.", "values": {"filled_shells": {"La 5d": {"electrons_per_atom": 1.7, "centre_eV": null, "lower_mark_eV": null, "upper_mark_eV": -1.6}, "La 4f": {"electrons_per_atom": 0.2, "centre_eV": -2.38, "lower_mark_eV": -4.2, "upper_mark_eV": -0.7}, "Cu 3d": {"electrons_per_atom": 9.7, "centre_eV": -1.94, "lower_mark_eV": -3.8, "upper_mark_eV": -0.7}, "In 5s": {"electrons_per_atom": 0.9, "centre_eV": -6.9, "lower_mark_eV": -13.2, "upper_mark_eV": -3.4}, "In 5p": {"electrons_per_atom": 1.5, "centre_eV": null, "lower_mark_eV": null, "upper_mark_eV": -2.7}, "S 3p": {"electrons_per_atom": 4.7, "centre_eV": -3.27, "lower_mark_eV": -5.2, "upper_mark_eV": -1.3}}, "shares_within_0.3_eV_of_the_valence_band_top_percent": {"S 3p": 48, "Cu 3d": 43, "La 5d": 4, "La 4f": 2, "the rest": 3}, "shares_within_0.3_eV_of_the_conduction_band_bottom_percent": {"In 5s": 34, "La 5d": 27, "S 3p": 18, "La 4f": 3, "Cu 3d": 2, "In 5p": 1, "the rest": 14}, "shares_of_the_highest_filled_state_percent": {"S 3p": 52, "Cu 3d": 43, "La 4f": 2, "La 5d": 1, "the rest": 2}, "shares_of_the_lowest_empty_state_percent": {"In 5s": 32, "La 5d": 24, "S 3p": 18, "Cu 3d": 3, "La 4f": 2, "the rest": 21}}, "structure": {"cell": {"a": 3.96, "b": 16.646, "c": 11.745}, "sites": [["La", "4a", 0, 0.1114, 0], ["La", "4a", 0, 0.1233, 0.3857], ["Cu", "4a", 0, 0.4991, 0.7077], ["In", "4a", 0, 0.1922, 0.6852], ["S", "4a", 0, 0.0423, 0.6334], ["S", "4a", 0, 0.2901, 0.0308], ["S", "4a", 0, 0.3019, 0.3372], ["S", "4a", 0, 0.3532, 0.6877], ["S", "4a", 0, 0.4984, 0.4019]], "relaxed_in": "r²SCAN", "starting_structure": "a calculated one from the Alexandria database"}, "ground_state": {"method": "r²SCAN", "program": "our DFT code", "energy_above_hull_meV_per_atom": 40, "magnetic_order": "none"}, "notes_on_the_results": {"notes": ["Part of La 5d lies far down, among the s bands, which pull its lower mark down to −12.4 eV, and can pull its centre too, which comes out at −4.36 eV, so neither is given as a value.", "Part of In 5p lies far down, among the s bands, which pull its lower mark down to −13.2 eV, and can pull its centre too, which comes out at −6.85 eV, so neither is given as a value.", "The remaining notes are on the crystal's structure and ground state.", "The crystal lies 40 meV per atom above another structure of this formula, one from the Materials Project in space group Pnma."]}, "run_times": {"this_property": ["Our DFT code, r²SCAN single point with density of states (18 atoms, 192 k-points, 1,125-point k-mesh for the density of states): 2.0 min on 16 vCPUs (AMD EPYC)."]}}